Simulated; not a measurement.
{"formula": "ZrW2O8", "space_group": "P-3m1", "property": "spin–orbit splittings at the band edges", "method": {"name": "r²SCAN with spin–orbit coupling", "program": "dft", "known_error": "In our tests on 11 semiconductors with no atom heavier than tellurium, r²SCAN's split-off energies were typically 5% under the measured ones (in Carrier and Wei, arXiv:cond-mat/0403409), while its gaps are usually too narrow, and its spin splittings have had only one test against measurement (Sakano et al., arXiv:1205.3005)."}, "notes": ["The bands, and so the gap, were made self-consistent with spin–orbit coupling, with no atom moved.", "The crystal has an inversion, which with time reversal keeps every level twofold, so no band's spins are split.", "The remaining notes are on the crystal's structure and ground state.", "In a wide-gap oxide of Ti, V, Nb, Ta, Mo or W, the gap in r²SCAN+rVV10 is typically 0 to 15% below the measured edge of absorption, by our tests."], "caution": "The crystal's structure or ground state is in some doubt; see the notes after the results.", "structure": {"cell": {"a": 5.955, "c": 5.417}, "sites": [["Zr", "1a", 0, 0, 0], ["W", "2d", "1/3", "2/3", 0.3132], ["O", "2d", "1/3", "2/3", 0.631], ["O", "6i", 0.1675, 0.8325, 0.2133]], "relaxed_in": "r²SCAN+rVV10", "starting_structure": "a calculated one from the Alexandria database"}, "values": {"r²SCAN_gap_without_the_coupling_eV": 4.02, "r²SCAN_gap_with_the_coupling_eV": 3.93, "valence_top_at": "Γ", "conduction_bottom_at": "Γ", "valence_spin_splitting_meV": 0, "valence_spin_splitting_coefficient_α_eV_Å": 0, "conduction_spin_splitting_meV": 0, "conduction_spin_splitting_coefficient_α_eV_Å": 0}, "measured": ["Measured on ZrW2O8 (P213): band gap 4.0 eV (powder).", "Measured on Zr(WO4)2 (P213): band gap 4.0 eV."], "ground_state": {"method": "r²SCAN+rVV10", "program": "dft", "energy_above_hull_meV_per_atom": 82, "magnetic_order": "none"}, "notes_on_the_results": {"notes": ["Without the coupling, neither edge is a threefold level that lies clear of the other bands, so no split-off energy is given.", "The remaining notes are on the crystal's structure and ground state.", "The crystal's relaxation moved far from the starting structure.", "Another structure of this formula, one built by analogy with a form of ZrMo₂O₈, in space group C2/m, lies 20 meV per atom below the crystal."]}, "run_times": {"this_property": ["r²SCAN single point, 2 runs (11 atoms): 5 s (80 k-points) and 13 s (336 k-points) on 4 vCPUs (AMD EPYC).", "r²SCAN single point with band energies, 2 runs (11 atoms, 80 k-points): 7 s (bands at 15 k-points) and 9 s (bands at 52 k-points) on 4 vCPUs (AMD EPYC).", "r²SCAN+SOC single point with band energies (11 atoms, 80 k-points, with a search for the band edges over many further k-points): 6 s on 16 vCPUs (AMD EPYC).", "Together these used 3.9 vCPU-minutes."]}}